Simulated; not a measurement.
{"formula": "AcCuMgSe3", "space_group": "P2_1/m", "property": "orbital make-up of the electronic states", "method": {"name": "r²SCAN, with Löwdin's projections of the states", "program": "our DFT code", "known_error": "In our tests on 61 crystals, our DFT code and VASP agreed within 0.05 eV on a centre and 1 point on a share nine times in ten, but another choice of orbitals often changes a share by 10 to 60% of itself, and typically moves a centre by 0.1 eV, or by 0.3 for an early metal's d and 0.7 for a metal's p."}, "notes": ["Our DFT code projects the states on free atoms' orbitals, made orthogonal by Löwdin's method, and our own script averages over energy, so counts and shares are approximate.", "A shell's centre is the mean energy of the middle 80% of its filled states, over all its element's atoms, and its marks are the means around their 10% and 90% points. Its count includes its share of the bonds, so a formally empty shell has one too.", "Energies are from the valence-band top, and states are counted down to −12 eV, or −17 for Ac 6d and Se 4p. A shell may have gaps between its marks, so its centre is a mean and needn't be a level. Weight in a distant band can pull a mark far out, and the centre too.", "The shares of the highest filled and the lowest empty state are means over any states that are degenerate with them. Those within 0.3 eV can differ, since a flatter band nearby can outweigh that state.", "The rest of the states lies in shells that aren't named, such as most elements' outer s, or in no orbital, as between the atoms. Most metals' empty p shells aren't projected on, so their neighbours' counts and shares take in part of that weight.", "The d shell of Ac is wide enough to take in part of the neighbours' states, so its weight in the filled states can be too high.", "The f shell of Ac is empty in the free atom, so its count is mixed in from other states, and its weight in the filled states depends much on the projection.", "These states are calculated without spin–orbit coupling, which would split Se 4p.", "The remaining notes are on the crystal's structure and ground state.", "r²SCAN puts Cu's and Ag's filled d levels too high, so such a compound's gap is typically 0.6 to 1.1 eV too narrow, and can close."], "values": {"filled_shells": {"Cu 3d": {"electrons_per_atom": 9.8, "centre_eV": -2.06, "lower_mark_eV": -3.6, "upper_mark_eV": -0.8}, "Ac 6d": {"electrons_per_atom": 1.9, "centre_eV": null, "lower_mark_eV": null, "upper_mark_eV": -1.3}, "Ac 5f": {"electrons_per_atom": 0.4, "centre_eV": -2.52, "lower_mark_eV": -4.6, "upper_mark_eV": -0.9}, "Se 4p": {"electrons_per_atom": 4.9, "centre_eV": -2.85, "lower_mark_eV": -4.7, "upper_mark_eV": -1.1}}, "shares_within_0.3_eV_of_the_valence_band_top_percent": {"Se 4p": 49, "Cu 3d": 43, "Ac 6d": 4, "Ac 5f": 2, "the rest": 2}, "shares_within_0.3_eV_of_the_conduction_band_bottom_percent": {"Ac 6d": 70, "Se 4p": 11, "Cu 3d": 2, "Ac 5f": 2, "the rest": 16}, "shares_of_the_highest_filled_state_percent": {"Se 4p": 53, "Cu 3d": 40, "Ac 6d": 5, "Ac 5f": 1, "the rest": 1}, "shares_of_the_lowest_empty_state_percent": {"Ac 6d": 72, "Se 4p": 9, "Cu 3d": 1, "the rest": 18}}, "structure": {"cell": {"a": 8.222, "b": 4.1, "c": 8.857, "beta": 103.87}, "sites": [["Cu", "2e", 0.0731, 0.25, 0.0768], ["Mg", "2e", 0.6608, 0.25, 0.6508], ["Ac", "2e", 0.1903, 0.25, 0.7433], ["Se", "2e", 0.1067, 0.25, 0.3626], ["Se", "2e", 0.5611, 0.25, 0.3409], ["Se", "2e", 0.7657, 0.25, 0.971]], "relaxed_in": "r²SCAN", "starting_structure": "a calculated one from the Alexandria database"}, "ground_state": {"method": "r²SCAN", "program": "our DFT code", "energy_above_hull_meV_per_atom": 16, "magnetic_order": "none"}, "notes_on_the_results": {"notes": ["Part of Ac 6d lies far down, among the s bands, which pull its lower mark down to −12.9 eV, and can pull its centre too, which comes out at −4.40 eV, so neither is given as a value."]}, "run_times": {"this_property": ["Our DFT code, r²SCAN single point with density of states (12 atoms, 72 k-points, 686-point k-mesh for the density of states): 64 s on 16 vCPUs (Intel Xeon)."]}}